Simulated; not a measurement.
{"formula": "Cd(HF)(AsF6)2", "space_group": "P2_1/c", "property": "point defect", "of": {"defect": "interstitial As"}, "method": {"name": "r²SCAN supercell at one k-point, searched from several starting structures in PBEsol, corrected for its size, and set against HSE06's band edges", "program": "VASP 6.6.1, with our DFT code for the band edges and the permittivity, and pydefect 0.10.1 for the correction"}, "notes": ["Charges from +3 to +1 were calculated, in a supercell of 68 atoms whose images lie 9.3 Å apart. There, at one mean-value k-point, away from Γ, VASP relaxed eleven defect structures with PBEsol, and then, with r²SCAN, the best at each charge that the defect held. A relaxation stops, often at its first step in the second functional, once it is predicted to gain under 4 meV more in the first or 8 meV in the second, and that gain is counted. One that runs out of steps may have up to 50 meV left. The size correction (after Kumagai and Oba) uses a static permittivity taken as 4.4 to 8.2 by axis. In our DFT code's perturbation theory with r²SCAN a polar vibration is too near zero in frequency to fix the permittivity, and that vibration is taken as real and very soft.", "Each charge's spin was chosen at a k-point that splits degenerate levels, and in PBEsol unless another came close there, so a higher one may be the true one. Only its likeliest places were calculated, so a lower one may have been missed. Only the nearest neighbours are listed, so longer bonds may be left out.", "The remaining notes are on the crystal's structure and ground state.", "The gap of a halide in r²SCAN is typically 25 to 35% too narrow, by our tests."], "caution": "Some of these results are doubtful; see the notes after them.", "structure": {"cell": {"a": 9.411, "b": 9.345, "c": 10.562, "beta": 104.02}, "sites": [["Cd", "4e", 0.2571, 0.1718, 0.0111], ["As", "4e", 0.0036, 0.6252, 0.2986], ["As", "4e", 0.4919, 0.6667, 0.6766], ["H", "4e", 0.1876, 0.036, 0.5941], ["F", "4e", 0.0476, 0.2249, 0.0756], ["F", "4e", 0.0487, 0.5252, 0.176], ["F", "4e", 0.1054, 0.2588, 0.8166], ["F", "4e", 0.1063, 0.5118, 0.4203], ["F", "4e", 0.1485, 0.0214, 0.2054], ["F", "4e", 0.1502, 0.7341, 0.3126], ["F", "4e", 0.2402, 0.0773, 0.5381], ["F", "4e", 0.3452, 0.723, 0.1569], ["F", "4e", 0.3497, 0.0654, 0.8178], ["F", "4e", 0.3896, 0.5407, 0.5676], ["F", "4e", 0.3954, 0.2069, 0.2201], ["F", "4e", 0.4582, 0.5799, 0.807], ["F", "4e", 0.4621, 0.253, 0.9587]], "relaxed_in": "r²SCAN", "starting_structure": "a measured one from the Crystallography Open Database"}, "values": {"stable_charges": null, "transition_levels": null, "formation_energy_with_fermi_level_at_valence_band_top_eV": null, "formation_energy_with_fermi_level_in_mid_gap_eV": null}, "ground_state": {"method": "r²SCAN", "program": "our DFT code", "energy_above_hull_meV_per_atom": 0, "magnetic_order": "none"}, "notes_on_the_results": {"notes": ["The band edges are HSE06's, by our DFT code, 7.0 eV apart. Aligned by the mean electrostatic potential, HSE06's valence-band top lies 1.16 eV below r²SCAN's, and its conduction-band bottom 0.47 eV above r²SCAN's, whose gap is 5.35 eV with the supercell's settings. Unless it is said below, a deep level stays put while those edges move, so its depth changes by that edge's shift.", "The defect's levels aren't settled, since at a charge of +3 and +1 the whole cell rearranged.", "The study goes on without counting those runs of the defect, so none of the numbers below is settled. That leaves no calculated state at a charge of +1, though one there may be stable. It may lie far lower, so any formation energy below may be far too high, and any charge beyond those that were calculated is a guess. As the Fermi level rises through the gap, the defect's charge goes from +3 to +2, then +1, then 0. (+3/+2) lies 3.35 eV above the valence-band top and 3.64 eV below the conduction-band bottom. (+2/+1) isn't settled: at a charge of +1, a state that holds its electron may be missing. (+1/0) isn't settled: at a charge of +1, a state that holds its electron may be missing. It isn't known whether the defect can turn negative.", "At a charge of +3, it has 3 F at 1.74 to 1.91 Å. At a charge of +2, with one unpaired electron and 56% of the atoms' spin on one As and one F, it has 3 F at 1.70 to 1.97 Å, and 2 F atoms have moved 0.9 to 1.2 Å towards it.", "Formation energy, not settled: 2.10 eV with the Fermi level in mid-gap (−8.24 eV at the valence-band top and 8.59 eV or less at the conduction-band bottom), under the conditions of growth that favour the defect most, with a chemical potential, counted from the element at 0 K, of −2.08 eV for As, in equilibrium with solid AsF₃ from the Materials Project, solid Cd(AsF₃)(AsF₆)₂ (structure by analogy) and solid Cd(HF₂)₂ from OQMD. Under the conditions that favour it least, it costs 6.23 eV more. Where the energy is below zero, the defect would form until it had moved the Fermi level.", "At a charge of +3 the defect can capture an electron from the conduction-band bottom, which frees 3.64 eV. Its luminescence isn't settled, since its levels aren't, so these numbers are only for information. The atoms then move, by 12.2 amu^½ Å in mass-weighted distance, and give 2.01 eV to phonons, so the emission peaks at 1.64 eV. Of that relaxation, 0.51 eV is the correction for the cell's size, mostly for the ions' polarisation beyond it. The motion and its forces are only those within the cell. By the forces that set off that motion, the phonons' mean energy is 32 meV, and so the Huang–Rhys factor is 63. That makes the band 0.60 eV wide at half its height in the cold, and 0.80 eV at 300 K. The two states' parabolas cross 0.33 eV up, which is the classical barrier to capture without light. Any error in HSE06's gap passes into these energies.", "At a charge of +3 and +1 at least one starting structure didn't settle, or rearranged the whole cell, and is left out. The search stops at a charge of +3, though the defect has more electrons to lose. So a level may be missing, and the formation energy too high where the Fermi level is low.", "These further numbers aren't settled. States at a charge of +3 and +1 aren't counted, since the whole cell rearranged. If they are counted, then by r²SCAN's own states, at +3, +2 and +1, the metastable (+2/+1) lies 1.35 eV above the valence-band top, and (+3/+1) lies 2.73 eV above the valence-band top. The formation energy in mid-gap is then −0.05 eV, under the conditions of growth that favour the defect most."], "on_the_method": {"known_error": "This sort of defect wasn't checked systematically, but donors' levels deeper than 0.1 eV were 0.4 eV from measured ones on average, and anion vacancies' 0.6 eV; formation energies were 0.5 eV off for Schottky and Frenkel pairs, nearly all in halides, and a like calculation of neutral oxygen vacancies was 0.8 eV off."}}, "run_times": {"this_property": ["Our DFT code, r²SCAN single point (68 atoms, 12 k-points): 10 s on 16 vCPUs (AMD EPYC).", "Our DFT code, HSE06 single point with band energies (68 atoms, 6 k-points, bands at 1 k-point): 4.4 min on 32 vCPUs (Intel Xeon).", "Our DFT code, r²SCAN single point with band energies (68 atoms, 3×3×3 k-mesh, bands at 4 k-points): 13 s on 16 vCPUs (AMD EPYC).", "Our DFT code, r²SCAN DFPT Γ-point phonons, permittivity and Born charges with their ground state (68 atoms, 12 k-points, further k-points of its own for the field's response): 5.4 min on 16 vCPUs (AMD EPYC).", "pydefect, finite-size charge corrections, 22 runs: 3 to 5 s each on 4 vCPUs (AMD EPYC), summing to 86 s.", "Its runs, timed or not, include those on the perfect crystal, and any on an element, but not those behind its hull of competing phases."]}}